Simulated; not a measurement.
{"formula": "MnRh2Pt", "space_group": "P4/mmm", "property": "electric field gradients and quadrupole couplings", "method": {"name": "r²SCAN", "program": "dft", "known_error": "These runs use the DFT code's usual PAW data, as the ground state did."}, "notes": ["The gradients are for atoms at rest. Vzz is the tensor's principal value of largest size. A coupling is the size of eQVzz/h, for the isotope's tabulated quadrupole moment Q (Stone, IAEA, INDC(NDS)-0833, 2021).", "Spin–orbit coupling is left out, which can move the gradients at and beside Pt. In our tests it moved some heavy elements' by next to nothing, and Bi's in Bi₂Se₃ by over half.", "We haven't compared a gradient at Pt with measurement, so the known error doesn't cover it.", "The remaining notes are on the crystal's structure and ground state.", "r²SCAN can give a metal moments that are too large, or that the real one lacks, and can choose the wrong order."], "caution": "Some of these results are doubtful; see the notes after them.", "values": {"sites": {"Mn": {"Vzz_1e21_V_per_m2": -0.82, "asymmetry": 0.19, "isotope": "55Mn", "quadrupole_coupling_size_MHz": 6.56, "highest_NQR_line_MHz": 1.95}, "Rh": {"Vzz_1e21_V_per_m2": 2.23, "asymmetry": 0.04}, "Pt": {"Vzz_1e21_V_per_m2": -4.73, "asymmetry": 0.55, "Vzz_axis": "along c"}}}, "structure": {"cell": {"a": 3.845, "c": 3.825}, "sites": [["Mn", "1a", 0, 0, 0], ["Rh", "2e", 0, 0.5, 0.5], ["Pt", "1c", 0.5, 0.5, 0]], "relaxed_in": "r²SCAN", "starting_structure": "a calculated one from the Open Quantum Materials Database"}, "ground_state": {"method": "r²SCAN", "program": "dft", "energy_above_hull_meV_per_atom": 34, "magnetic_order": "antiferromagnetic"}, "notes_on_the_results": {"notes": ["By Löwdin's projections in the DFT code, Pt's d orbitals hold 8.93 electrons, and dxy + dx²−y² − (dxz + dyz)/2 − dz² is +0.05, with z along the axis of Vzz. These counts move charge from anions to cations, so they compare only between sites with like neighbours, and to about 0.03 electron. A positive imbalance makes Vzz more positive, but uneven p orbitals, which aren't counted, often outweigh it.", "The gradient at Pt is what is left of large parts that cancel.", "At Mn and Rh, a coarser mesh of k-points may change the gradient by up to a quarter, or by 0.04 × 10²¹ V/m² where it is small.", "The gradients are those of the magnetic state, whose order, uneven filling of the orbitals or slight distortion can give a site a gradient or an asymmetry that the structure's symmetry forbids. Where it makes a site's atoms differ, the largest is given. Vzz runs from +1.27 to +2.23 at Rh. An NQR line leaves out the hyperfine field of that order, which would split it."]}, "run_times": {"this_property": ["r²SCAN single point with electric field gradients (8 atoms, 3,564 k-points, spin-polarised): 2.4 min on 16 vCPUs (Intel Xeon).", "r²SCAN single point with electric field gradients on a coarser k-mesh as a check (8 atoms, 1,584 k-points, spin-polarised): 82 s on 16 vCPUs (Intel Xeon).", "r²SCAN single point (8 atoms, 800 k-points, spin-polarised): 31 s on 16 vCPUs (AMD EPYC).", "Together these used 69 vCPU-minutes."]}}